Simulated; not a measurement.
{"subject": "Diffusion of Li along the Σ5 (310)[001] symmetric tilt boundary of Ir (fcc)", "series": ["Solutes and the host's own atoms diffusing along the Σ5 (310)[001] symmetric tilt boundary of Ir (fcc), in which the moving element changes", "Diffusion of Li along grain boundaries of Ir (fcc), in which the boundary changes", "Diffusion of Li along the Σ5 (310)[001] symmetric tilt boundary of metals, in which the host changes"], "method": "Plane-wave PAW r²SCAN, at a cutoff of 570 eV, with no spin–orbit coupling, zero-point energy, tunnelling or entropy. The periodic cell has 176 sites and one defect, 9.8 Å from its images. Its size is fixed, as are the atoms at its second boundary, 13.8 Å away. The perfect crystal's cell has 108 sites, and meshes that are about as dense. A learned potential proposed the defect's forms and the hops between them, some of several atoms at once, within about 4.5 Å of the boundary. An optimiser of ours then relaxed on r²SCAN's forces the forms that might be lowest, and the forms and saddles of the lowest routes, aiming at 0.03 eV/Å, on 4 k-points and with a Gaussian smearing of 0.25 eV. Those runs had no spin. It passed by those of the host's hops that the potential, corrected by the case's DFT results, put about 0.3 eV or more under their route's top. Hops in which atoms pass from site to site in a ring round the cell were left out. Each relaxed hop was traced from end to end, in steps that move no atom by more than about 1 Å, so a short one may have no points but its ends and its top. No frequencies were calculated. Each energy is a single point on 23 k-points, with a search for lower electronic states, extrapolated from a smearing of 0.15 eV. There the program solves a few k-points and interpolates to the rest, and the search's trials take a coarser mesh. The other methods are such single points on r²SCAN's deciding structures, on 23 k-points, scaled to their own volume of Ir: PBEsol (330 eV, lengths × 0.9959) and RPBE (330 eV, lengths × 1.011). Lengths, charges and moments are r²SCAN's. A route is a chain of hops that carries Li on without end, at least partly along the named direction, and its migration barrier is its highest point over that defect's lowest form. A guest and its vacancy or extra atom travel together, within about half the cell's width, so routes on which they part are left out. Each activation energy counts from the lowest state in its own cell, so where the boundary binds the mover it can have a higher one than the crystal and still carry more. An activation energy adds the cost of forming that defect from the lowest state of Li in the same cell, with the host's atoms taken from or given to the perfect crystal.", "known_errors": "In random cases without a gap, a second search, twice as hard and on another potential, changed the easiest direction's value by 0.03 eV on average (2% of the mean value), and by over 0.1 eV in 4 of 32, and the other direction's by 0.02 eV on average (1% of the mean value), and by over 0.1 eV in 3 of 32. In tests, mostly of metals' grain boundaries, a new search in a cell of about twice the area changed the easiest direction's value by 0.15 eV on average (8% of the mean value), and by over 0.1 eV in 7 of 12, and the other direction's by 0.13 eV on average (6% of the mean value), and by over 0.1 eV in 3 of 11. One ordered boundary or interface at 0 K isn't a real one, which is more disordered and has many routes.", "lab_check": "This sort missed its lab check, of activation energies in metals. Differences between guests in one metal were off by 0.41 eV, or 148% of their measured size. Differences between metals' self-diffusion were off by 0.50 eV, or 54% of their measured size. Most guests' measurements are of the triple product, which includes segregation, and were compared with the route's top over the guest in the perfect crystal. The median of three of our higher-energy boundaries stood for a polycrystal. Each was taken in its easiest direction, though a real polycrystal needs the harder ones too.", "clean_boundary": {"method": "r²SCAN", "crystal": "fcc", "sigma": 5, "disorientation_deg": 36.87, "energy_J_m2": 1.66, "excess_volume_A": 0.41, "work_of_separation_J_m2": 5.01, "roomiest_hole_radius_A": 2.13, "roomiest_hole_radius_in_the_bulk_A": 1.92, "repeat_in_coincidence_cells": 1, "found_by": "A search of 1,660 trials on interatomic potentials, ranked by the learned PET-MAD, varied the grains' slide, the boundary's number of atoms and its repeat, at the crystal's composition. r²SCAN relaxed the lowest candidates, and this is the lowest of those that ended soundly, or the simplest that ties with it."}, "in_the_perfect_crystal": [{"defect": "Li on a site", "searched": {"PET-MAD": {"starts": 5, "forms": 1}, "r²SCAN": {"forms": 1}}, "forms": [{"form": "A", "Li": {"neighbours_A": {"Ir": [2.7, 2.7, 2.7, 2.7, 2.7, 2.7, 2.7, 2.7, 2.7, 2.7, 2.71, 2.71]}, "next_atom_beyond_those_A": 3.82, "Voronoi_volume_A3": 14.0, "from_the_nearest_Ir_site_A": 0.0, "Bader_charge_e": 0.85}, "over_the_lowest_form_eV": {"r²SCAN": 0.0}}], "lowest_form_over_the_lowest_state_of_Li_here_eV": {"r²SCAN": 0.0, "PBEsol": 0.0, "RPBE": 0.0}}, {"defect": "Li in place of Ir, with one Ir vacancy", "searched": {"PET-MAD": {"starts": 20, "forms": 4, "paths": 6}, "r²SCAN": {"forms": 3, "paths": 2}}, "forms": [{"form": "A", "Li": {"neighbours_A": {"Ir": [2.69, 2.69, 2.69, 2.69, 2.71, 2.71, 2.72, 2.72, 2.72, 2.72, 2.72, 2.76]}, "next_atom_beyond_those_A": 3.79, "Voronoi_volume_A3": 14.1, "from_the_nearest_Ir_site_A": 0.04, "Bader_charge_e": 0.85}, "emptiest_Ir_site_before_it_was_emptied": {"neighbours_A": {"Ir": [2.72, 2.72, 2.72, 2.72, 2.72, 2.72, 2.72, 2.72, 2.72, 2.72, 2.72, 2.72]}, "next_atom_beyond_those_A": 3.84, "Voronoi_volume_A3": 14.2}, "nearest_atom_to_that_site_now_A": 2.68, "Li_to_that_A": 5.4, "over_the_lowest_form_eV": {"r²SCAN": 0.0}}, {"form": "B", "Li": {"neighbours_A": {"Ir": [2.69, 2.69, 2.7, 2.7, 2.7, 2.71, 2.71, 2.71, 2.71, 2.71, 2.72, 2.73]}, "next_atom_beyond_those_A": 3.82, "Voronoi_volume_A3": 14.0, "from_the_nearest_Ir_site_A": 0.0, "Bader_charge_e": 0.85}, "emptiest_Ir_site_before_it_was_emptied": {"neighbours_A": {"Ir": [2.72, 2.72, 2.72, 2.72, 2.72, 2.72, 2.72, 2.72, 2.72, 2.72, 2.72, 2.72]}, "next_atom_beyond_those_A": 3.84, "Voronoi_volume_A3": 14.2}, "nearest_atom_to_that_site_now_A": 2.67, "Li_to_that_A": 4.71, "over_the_lowest_form_eV": {"r²SCAN": 0.06}}, {"form": "C", "Li": {"neighbours_A": {"Ir": [2.67, 2.67, 2.67, 2.67, 2.68, 2.68, 2.76, 2.76, 2.76, 2.76, 2.81]}, "next_atom_beyond_those_A": 3.7, "Voronoi_volume_A3": 15.4, "from_the_nearest_Ir_site_A": 0.11, "Bader_charge_e": 0.85}, "emptiest_Ir_site_before_it_was_emptied": {"neighbours_A": {"Ir": [2.72, 2.72, 2.72, 2.72, 2.72, 2.72, 2.72, 2.72, 2.72, 2.72, 2.72, 2.72]}, "next_atom_beyond_those_A": 3.84, "Voronoi_volume_A3": 14.2}, "nearest_atom_to_that_site_now_A": 2.61, "Li_to_that_A": 2.61, "over_the_lowest_form_eV": {"r²SCAN": 0.26}}], "lowest_form_over_the_lowest_state_of_Li_here_eV": {"r²SCAN": 1.66, "PBEsol": 1.91, "RPBE": 1.57}, "main_hops": [{"hop": 1, "between_forms": ["C", "C"], "atoms_that_move_A": [["Li", 2.5]], "Li_at_the_top": {"neighbours_A": {"Ir": [2.42, 2.42, 2.42, 2.42]}, "next_atom_beyond_those_A": 2.97, "Voronoi_volume_A3": 17.4, "Bader_charge_e": 0.85}, "top_over_its_two_ends_eV": {"r²SCAN": [0.52, 0.52]}, "top_over_the_lowest_form_eV": {"r²SCAN": 0.78}}, {"hop": 2, "between_forms": ["C", "C"], "atoms_that_move_A": [["Ir", 2.71]], "Ir_at_the_top": {"neighbours_A": {"Li": [2.36], "Ir": [2.43, 2.5, 2.61, 2.72, 2.72]}, "next_atom_beyond_those_A": 3.2, "Voronoi_volume_A3": 17.6, "Bader_charge_e": -0.04}, "top_over_its_two_ends_eV": {"r²SCAN": [2.22, 2.22]}, "top_over_the_lowest_form_eV": {"r²SCAN": 2.47}}], "lowest_route_in_any_direction": {"hops_in_a_repeat": 4, "repeat_A": 2.72, "highest_hop": 2, "migration_barrier_eV": {"r²SCAN": 2.47, "PBEsol": 2.54, "RPBE": 2.32}}}, {"defect": "Li as an interstitial, or on a site beside an interstitial Ir atom", "not_calculated": "The learned potential put this defect's forms, and any routes that it found, over 1 eV above another's."}], "at_the_boundary": [{"defect": "Li on a site", "searched": {"PET-MAD": {"starts": 23, "forms": 7}, "r²SCAN": {"forms": 2}}, "forms": [{"form": "A", "Li": {"height_A": 0.82, "neighbours_A": {"Ir": [2.73, 2.73, 2.73, 2.73, 2.84, 2.87, 2.87, 2.87, 2.88, 2.96, 3.15]}, "next_atom_beyond_those_A": 3.42, "Voronoi_volume_A3": 17.2, "from_the_nearest_Ir_site_A": 0.29, "Bader_charge_e": 0.87}, "over_the_lowest_form_eV": {"r²SCAN": 0.0}}], "lowest_form_over_the_lowest_state_of_Li_here_eV": {"r²SCAN": 0.0, "PBEsol": 0.0, "RPBE": 0.0}}, {"defect": "Li in place of Ir, with one Ir vacancy", "searched": {"PET-MAD": {"starts": 169, "forms": 183, "paths": 832}, "r²SCAN": {"forms": 16, "paths": 11, "further_tops_looked_at": 18}}, "forms": [{"form": "A", "Li": {"height_A": 0.78, "neighbours_A": {"Ir": [2.72, 2.73, 2.74, 2.74, 2.84, 2.88, 2.9, 2.91, 2.97, 3.04, 3.1, 3.34, 3.35, 3.4]}, "next_atom_beyond_those_A": 3.68, "Voronoi_volume_A3": 17.4, "from_the_nearest_Ir_site_A": 0.34, "Bader_charge_e": 0.87}, "emptiest_Ir_site_before_it_was_emptied": {"height_A": 4.19, "neighbours_A": {"Ir": [2.68, 2.7, 2.7, 2.7, 2.7, 2.7, 2.71, 2.72, 2.72, 2.73, 2.75, 2.75]}, "next_atom_beyond_those_A": 3.76, "Voronoi_volume_A3": 14.1}, "nearest_atom_to_that_site_now_A": 2.58, "Li_to_that_A": 5.03, "over_the_lowest_form_eV": {"r²SCAN": 0.0}}, {"form": "B", "Li": {"height_A": 0.81, "neighbours_A": {"Ir": [2.72, 2.73, 2.73, 2.73, 2.85, 2.87, 2.88, 2.88, 2.91, 2.97, 3.13, 3.4, 3.4]}, "next_atom_beyond_those_A": 3.47, "Voronoi_volume_A3": 17.2, "from_the_nearest_Ir_site_A": 0.29, "Bader_charge_e": 0.87}, "emptiest_Ir_site_before_it_was_emptied": {"height_A": 4.19, "neighbours_A": {"Ir": [2.68, 2.7, 2.7, 2.7, 2.7, 2.7, 2.71, 2.72, 2.72, 2.73, 2.75, 2.75]}, "next_atom_beyond_those_A": 3.76, "Voronoi_volume_A3": 14.1}, "nearest_atom_to_that_site_now_A": 2.58, "Li_to_that_A": 4.89, "over_the_lowest_form_eV": {"r²SCAN": 0.06}}, {"form": "C", "Li": {"height_A": 0.8, "neighbours_A": {"Ir": [2.73, 2.73, 2.73, 2.73, 2.84, 2.86, 2.87, 2.87, 2.88, 2.96, 3.16, 3.4, 3.4, 3.47]}, "next_atom_beyond_those_A": 3.84, "Voronoi_volume_A3": 17.3, "from_the_nearest_Ir_site_A": 0.3, "Bader_charge_e": 0.87}, "emptiest_Ir_site_before_it_was_emptied": {"height_A": 1.09, "neighbours_A": {"Ir": [2.72, 2.72, 2.72, 2.74, 2.74, 2.74, 2.77, 2.77, 2.78, 2.78]}, "next_atom_beyond_those_A": 3.46, "Voronoi_volume_A3": 16.6}, "nearest_atom_to_that_site_now_A": 2.67, "Li_to_that_A": 3.66, "over_the_lowest_form_eV": {"r²SCAN": 0.39}}, {"form": "D", "Li": {"height_A": 0.82, "neighbours_A": {"Ir": [2.71, 2.71, 2.75, 2.75, 2.8, 2.86, 2.86, 2.87, 2.87, 2.96, 3.13]}, "next_atom_beyond_those_A": 3.44, "Voronoi_volume_A3": 17.3, "from_the_nearest_Ir_site_A": 0.27, "Bader_charge_e": 0.87}, "emptiest_Ir_site_before_it_was_emptied": {"height_A": 1.09, "neighbours_A": {"Ir": [2.72, 2.72, 2.72, 2.74, 2.74, 2.74, 2.77, 2.77, 2.78, 2.78]}, "next_atom_beyond_those_A": 3.46, "Voronoi_volume_A3": 16.6}, "nearest_atom_to_that_site_now_A": 2.67, "Li_to_that_A": 3.54, "over_the_lowest_form_eV": {"r²SCAN": 0.4}}, {"form": "E", "Li": {"height_A": 0.85, "neighbours_A": {"Ir": [2.72, 2.73, 2.74, 2.78, 2.83, 2.84, 2.87, 2.88, 2.91, 3.13]}, "next_atom_beyond_those_A": 3.42, "Voronoi_volume_A3": 18.1, "from_the_nearest_Ir_site_A": 0.24, "Bader_charge_e": 0.87}, "emptiest_Ir_site_before_it_was_emptied": {"height_A": 1.81, "neighbours_A": {"Ir": [2.5, 2.64, 2.65, 2.65, 2.67, 2.68, 2.71, 2.71, 2.74, 2.74]}, "next_atom_beyond_those_A": 3.69, "Voronoi_volume_A3": 14.9}, "nearest_atom_to_that_site_now_A": 2.33, "Li_to_that_A": 2.8, "over_the_lowest_form_eV": {"r²SCAN": 0.41}}, {"form": "F", "Li": {"height_A": 1.85, "neighbours_A": {"Ir": [2.47, 2.57, 2.58, 2.63, 2.63, 2.64, 2.69, 2.75, 2.81]}, "next_atom_beyond_those_A": 3.64, "Voronoi_volume_A3": 16.2, "from_the_nearest_Ir_site_A": 0.11, "Bader_charge_e": 0.84}, "emptiest_Ir_site_before_it_was_emptied": {"height_A": 1.09, "neighbours_A": {"Ir": [2.72, 2.72, 2.72, 2.74, 2.74, 2.74, 2.77, 2.77, 2.78, 2.78]}, "next_atom_beyond_those_A": 3.46, "Voronoi_volume_A3": 16.6}, "nearest_atom_to_that_site_now_A": 2.65, "Li_to_that_A": 2.65, "over_the_lowest_form_eV": {"r²SCAN": 0.79}}, {"form": "G", "Li": {"height_A": 0.82, "neighbours_A": {"Ir": [2.69, 2.72, 2.74, 2.75, 2.79, 2.83, 2.85, 2.86, 2.9, 2.95, 3.14]}, "next_atom_beyond_those_A": 3.44, "Voronoi_volume_A3": 17.2, "from_the_nearest_Ir_site_A": 0.27, "Bader_charge_e": 0.87}, "emptiest_Ir_site_before_it_was_emptied": {"height_A": 0.59, "neighbours_A": {"Ir": [2.5, 2.63, 2.63, 2.64, 2.66, 2.77, 2.77, 2.78, 2.78]}, "next_atom_beyond_those_A": 3.26, "Voronoi_volume_A3": 15.4}, "nearest_atom_to_that_site_now_A": 2.05, "Li_to_that_A": 5.48, "host_atoms_well_off_their_sites": 1, "over_the_lowest_form_eV": {"r²SCAN": 0.92}}, {"form": "H", "Li": {"height_A": 1.83, "neighbours_A": {"Ir": [2.44, 2.57, 2.59, 2.62, 2.62, 2.66, 2.78, 2.78, 3.09, 3.09]}, "next_atom_beyond_those_A": 3.62, "Voronoi_volume_A3": 15.8, "from_the_nearest_Ir_site_A": 0.13, "Bader_charge_e": 0.85}, "emptiest_Ir_site_before_it_was_emptied": {"height_A": 0.59, "neighbours_A": {"Ir": [2.5, 2.63, 2.63, 2.64, 2.66, 2.77, 2.77, 2.78, 2.78]}, "next_atom_beyond_those_A": 3.26, "Voronoi_volume_A3": 15.4}, "nearest_atom_to_that_site_now_A": 1.99, "Li_to_that_A": 3.82, "host_atoms_well_off_their_sites": 2, "over_the_lowest_form_eV": {"r²SCAN": 1.31}}], "lowest_form_over_the_lowest_state_of_Li_here_eV": {"r²SCAN": 1.24, "PBEsol": 1.52, "RPBE": 1.2}, "main_hops": [{"hop": 1, "between_forms": ["E", "F"], "atoms_that_move_A": [["Li", 2.72]], "Li_at_the_top": {"height_A": 1.48, "neighbours_A": {"Ir": [2.33, 2.4, 2.59, 2.69, 2.78]}, "next_atom_beyond_those_A": 3.01, "Voronoi_volume_A3": 18.4, "Bader_charge_e": 0.85}, "top_over_its_two_ends_eV": {"r²SCAN": [0.6, 0.22]}, "top_over_the_lowest_form_eV": {"r²SCAN": 1.01}}, {"hop": 2, "between_forms": ["C", "D"], "atoms_that_move_A": [["Li", 3.47]], "Li_at_the_top": {"height_A": 0.5, "neighbours_A": {"Ir": [2.38, 2.38, 2.43, 2.44]}, "next_atom_beyond_those_A": 2.82, "Voronoi_volume_A3": 18.9, "Bader_charge_e": 0.85}, "top_over_its_two_ends_eV": {"r²SCAN": [0.93, 0.92]}, "top_over_the_lowest_form_eV": {"r²SCAN": 1.32}}, {"hop": 3, "between_forms": ["one that isn't listed", "C"], "atoms_that_move_A": [["Ir", 2.78], ["Ir", 0.96]], "Ir_at_the_top": {"height_A": 0.57, "neighbours_A": {"Ir": [2.44, 2.54, 2.56, 2.63, 2.76], "Li": [2.72]}, "next_atom_beyond_those_A": 3.22, "Voronoi_volume_A3": 18.8, "Bader_charge_e": -0.06}, "top_over_the_lowest_form_eV": {"r²SCAN": 1.54}}, {"hop": 4, "between_forms": ["G", "D"], "atoms_that_move_A": [["Ir", 2.05]], "Ir_at_the_top": {"height_A": 0.54, "neighbours_A": {"Ir": [2.48, 2.53, 2.58, 2.68, 2.7, 2.93, 3.04]}, "next_atom_beyond_those_A": 3.34, "Voronoi_volume_A3": 19.2, "Bader_charge_e": 0.02}, "top_over_its_two_ends_eV": {"r²SCAN": [0.66, 1.18]}, "top_over_the_lowest_form_eV": {"r²SCAN": 1.58}}, {"hop": 5, "between_forms": ["H", "F"], "atoms_that_move_A": [["Ir", 1.98], ["Ir", 0.94]], "Ir_at_the_top": {"height_A": 0.58, "neighbours_A": {"Ir": [2.48, 2.54, 2.57, 2.66, 2.75, 2.77]}, "next_atom_beyond_those_A": 3.13, "Voronoi_volume_A3": 18.9, "Bader_charge_e": -0.01}, "top_over_its_two_ends_eV": {"r²SCAN": [0.46, 0.97]}, "top_over_the_lowest_form_eV": {"r²SCAN": 1.77}}], "lowest_route_along_[001]": {"hops_in_a_repeat": 12, "repeat_A": {"[001]": 3.85, "[1-30]": 0.0}, "highest_hop": 5, "migration_barrier_eV": {"r²SCAN": 1.77, "PBEsol": 1.68, "RPBE": 1.59}}, "lowest_route_along_[1-30]": {"hops_in_a_repeat": 18, "repeat_A": {"[001]": 0.0, "[1-30]": 6.08}, "highest_hop": 4, "migration_barrier_eV": {"r²SCAN": 1.58, "PBEsol": 1.55, "RPBE": 1.38}}}, {"defect": "Li as an interstitial, or on a site beside an interstitial Ir atom", "searched": {"PET-MAD": {"starts": 138, "forms": 54, "paths": 1119}, "r²SCAN": {"forms": 13, "paths": 10, "further_tops_looked_at": 10}}, "forms": [{"form": "A", "Li": {"height_A": 0.78, "neighbours_A": {"Ir": [2.33, 2.33, 2.43, 2.48, 2.48, 2.48, 2.5]}, "next_atom_beyond_those_A": 2.78, "Voronoi_volume_A3": 12.8, "from_the_nearest_Ir_site_A": 1.72, "Bader_charge_e": 0.82}, "host_atoms_well_off_their_sites": 1, "over_the_lowest_form_eV": {"r²SCAN": 0.0}}, {"form": "B", "Li": {"height_A": 0.7, "neighbours_A": {"Ir": [2.25, 2.32, 2.34, 2.36, 2.38, 2.46, 2.52, 2.64, 2.74]}, "next_atom_beyond_those_A": 2.99, "Voronoi_volume_A3": 11.3, "from_the_nearest_Ir_site_A": 2.03, "Bader_charge_e": 0.81}, "host_atoms_well_off_their_sites": 1, "over_the_lowest_form_eV": {"r²SCAN": 0.6}}, {"form": "C", "Li": {"height_A": 1.99, "neighbours_A": {"Ir": [2.33, 2.38, 2.5, 2.56, 2.56, 2.64, 2.64, 2.66, 2.76, 2.97]}, "next_atom_beyond_those_A": 3.52, "Voronoi_volume_A3": 13.5, "from_the_nearest_Ir_site_A": 0.36, "Bader_charge_e": 0.83}, "Ir_atom_farthest_off_a_site": {"height_A": 0.76, "neighbours_A": {"Li": [2.33], "Ir": [2.46, 2.5, 2.53, 2.55, 2.55, 2.71, 2.78, 2.82]}, "next_atom_beyond_those_A": 3.23, "Voronoi_volume_A3": 13.7, "from_the_nearest_Ir_site_A": 1.83}, "Li_to_that_A": 2.33, "host_atoms_well_off_their_sites": 2, "over_the_lowest_form_eV": {"r²SCAN": 0.89}}, {"form": "D", "Li": {"height_A": 0.75, "neighbours_A": {"Ir": [2.73, 2.74, 2.78, 2.81, 2.85, 2.88, 2.91, 2.92, 3.0, 3.11, 3.14, 3.24, 3.31, 3.37]}, "next_atom_beyond_those_A": 3.73, "Voronoi_volume_A3": 17.7, "from_the_nearest_Ir_site_A": 0.4, "Bader_charge_e": 0.88}, "Ir_atom_farthest_off_a_site": {"height_A": 1.24, "neighbours_A": {"Ir": [2.49, 2.52, 2.55, 2.56, 2.65, 2.66, 2.73, 2.87, 2.87]}, "next_atom_beyond_those_A": 3.19, "Voronoi_volume_A3": 15.1, "from_the_nearest_Ir_site_A": 1.49}, "Li_to_that_A": 4.46, "host_atoms_well_off_their_sites": 4, "over_the_lowest_form_eV": {"r²SCAN": 1.02}}, {"form": "E", "Li": {"height_A": 1.86, "neighbours_A": {"Ir": [2.5, 2.57, 2.63, 2.63, 2.64, 2.65, 2.7, 2.7, 2.76, 2.76, 2.79, 2.79]}, "next_atom_beyond_those_A": 3.67, "Voronoi_volume_A3": 13.5, "from_the_nearest_Ir_site_A": 0.06, "Bader_charge_e": 0.85}, "Ir_atom_farthest_off_a_site": {"height_A": 1.18, "neighbours_A": {"Ir": [2.5, 2.55, 2.56, 2.58, 2.61, 2.68, 2.79, 2.85, 2.89, 3.18]}, "next_atom_beyond_those_A": 3.51, "Voronoi_volume_A3": 15.3, "from_the_nearest_Ir_site_A": 1.49}, "Li_to_that_A": 4.32, "host_atoms_well_off_their_sites": 4, "over_the_lowest_form_eV": {"r²SCAN": 1.07}}, {"form": "F", "Li": {"height_A": 0.98, "neighbours_A": {"Ir": [2.64, 2.69, 2.75, 2.76, 2.8, 2.8, 2.8, 2.83, 2.83, 2.86]}, "next_atom_beyond_those_A": 3.36, "Voronoi_volume_A3": 16.8, "from_the_nearest_Ir_site_A": 0.11, "Bader_charge_e": 0.86}, "Ir_atom_farthest_off_a_site": {"height_A": 0.7, "neighbours_A": {"Ir": [2.4, 2.45, 2.45, 2.55, 2.6, 2.61, 2.64, 2.9, 2.97, 2.98]}, "next_atom_beyond_those_A": 3.3, "Voronoi_volume_A3": 14.0, "from_the_nearest_Ir_site_A": 1.9}, "Li_to_that_A": 4.38, "host_atoms_well_off_their_sites": 2, "over_the_lowest_form_eV": {"r²SCAN": 1.28}}], "lowest_form_over_the_lowest_state_of_Li_here_eV": {"r²SCAN": 0.68, "PBEsol": 0.58, "RPBE": 0.69}, "main_hops": [{"hop": 1, "between_forms": ["B", "C"], "atoms_that_move_A": [["Li", 2.08], ["Ir", 1.89]], "Li_at_the_top": {"height_A": 0.94, "neighbours_A": {"Ir": [2.28, 2.33, 2.42, 2.43, 2.48, 2.56, 2.57, 2.74, 2.87, 2.93]}, "next_atom_beyond_those_A": 3.62, "Voronoi_volume_A3": 12.4, "Bader_charge_e": 0.82}, "top_over_its_two_ends_eV": {"r²SCAN": [0.5, 0.21]}, "top_over_the_lowest_form_eV": {"r²SCAN": 1.1}}, {"hop": 2, "between_forms": ["E", "C"], "atoms_that_move_A": [["Ir", 1.47], ["Ir", 1.42], ["Ir", 1.33], ["Ir", 1.32], ["Ir", 1.0]], "Ir_at_the_top": {"height_A": 1.46, "neighbours_A": {"Ir": [2.47, 2.48, 2.51, 2.53, 2.54, 2.66, 2.79, 3.02, 3.03, 3.08]}, "next_atom_beyond_those_A": 3.48, "Voronoi_volume_A3": 14.8, "Bader_charge_e": 0.01}, "top_over_its_two_ends_eV": {"r²SCAN": [0.51, 0.7]}, "top_over_the_lowest_form_eV": {"r²SCAN": 1.58}}, {"hop": 3, "between_forms": ["D", "F"], "atoms_that_move_A": [["Ir", 1.49], ["Ir", 1.41], ["Ir", 1.39], ["Ir", 1.36], ["Ir", 0.86]], "Ir_at_the_top": {"height_A": 1.82, "neighbours_A": {"Ir": [2.46, 2.56, 2.57, 2.57, 2.59, 2.65, 2.69, 2.72, 2.81, 2.91]}, "next_atom_beyond_those_A": 3.56, "Voronoi_volume_A3": 14.4, "Bader_charge_e": 0.0}, "top_over_its_two_ends_eV": {"r²SCAN": [0.76, 0.5]}, "top_over_the_lowest_form_eV": {"r²SCAN": 1.78}}], "lowest_route_along_[001]": {"hops_in_a_repeat": 6, "repeat_A": {"[001]": 3.84, "[1-30]": 0.0}, "highest_hop": 2, "migration_barrier_eV": {"r²SCAN": 1.58, "PBEsol": 1.71, "RPBE": 1.43}}, "lowest_route_along_[1-30]": {"hops_in_a_repeat": 14, "repeat_A": {"[001]": 0.0, "[1-30]": 6.08}, "highest_hop": 3, "migration_barrier_eV": {"r²SCAN": 1.78, "PBEsol": 1.88, "RPBE": 1.53}}}], "result": {"in the perfect crystal": {"carried_in_r²SCAN_by": "Li in place of Ir, with one Ir vacancy", "activation_energy_eV": {"r²SCAN": 4.13, "PBEsol": 4.45, "RPBE": 3.89}}, "along [001]": {"carried_in_r²SCAN_by": "Li as an interstitial, or on a site beside an interstitial Ir atom", "activation_energy_eV": {"r²SCAN": 2.26, "PBEsol": 2.29, "RPBE": 2.12}}, "along [1-30]": {"carried_in_r²SCAN_by": "Li as an interstitial, or on a site beside an interstitial Ir atom", "activation_energy_eV": {"r²SCAN": 2.46, "PBEsol": 2.46, "RPBE": 2.22}}, "segregation_energy_eV_negative_if_bound": {"r²SCAN": -0.29, "PBEsol": -0.31, "RPBE": -0.33}, "easiest_top_over_the_lowest_state_in_the_perfect_crystal_eV": {"r²SCAN": 1.97, "PBEsol": 1.98, "RPBE": 1.79}, "easiest_direction_less_the_perfect_crystal_eV": {"r²SCAN": -1.87, "PBEsol": -2.15, "RPBE": -1.77}, "agreement": "The methods agree on the sign. In r²SCAN, PBEsol and RPBE the activation energy is lower along the boundary. They span 0.38 eV, or 18% of the largest.", "with_the_segregation_energy_counted": {"about": "That difference plus the segregation energy is the change in the activation energy of the flux of Li, while it's dilute and in equilibrium with the perfect crystal. A strongly bound one soon fills its sites, and then gains less.", "easiest_direction_less_the_perfect_crystal_eV": {"r²SCAN": -2.16, "PBEsol": -2.46, "RPBE": -2.1}, "agreement": "The methods agree on the sign. In r²SCAN, PBEsol and RPBE that flux has a lower activation energy along the boundary. They span 0.36 eV, or 15% of the largest."}, "log10_rates": {"about": "The common logarithm of (kT/h) exp(−E/kT), per second, with that activation energy as E. The prefactor is assumed, and entropies and correlation are left out, so it may be off by a few powers of ten.", "at_100_C": {"easiest direction": {"r²SCAN": -17.6, "PBEsol": -18.0, "RPBE": -15.7, "spread": 2.3}, "perfect crystal": {"r²SCAN": -42.9, "PBEsol": -47.2, "RPBE": -39.6, "spread": 7.6}}, "at_400_C": {"easiest direction": {"r²SCAN": -3.8, "PBEsol": -4.0, "RPBE": -2.7, "spread": 1.3}, "perfect crystal": {"r²SCAN": -17.8, "PBEsol": -20.2, "RPBE": -16.0, "spread": 4.2}}}}, "structures": {"of": "Li as an interstitial, or on a site beside an interstitial Ir atom, at the boundary, relaxed in r²SCAN", "cell_A": [[7.69, 6.0794, 0.0], [-7.69, 6.0794, 0.0], [0.0, 0.0, 27.5599]], "boundary_at_z_A": 13.78, "symbols": "Ir Ir Ir Ir Ir Ir Ir Ir Ir Ir Ir Ir Ir Ir Ir Ir Ir Ir Ir Ir Ir Ir Ir Ir Ir Ir Ir Ir Ir Ir Ir Ir Ir Ir Ir Ir Ir Ir Ir Ir Ir Ir Ir Ir Ir Ir Ir Ir Ir Ir Ir Ir Ir Ir Ir Ir Ir Ir Ir Ir Ir Ir Ir Ir Ir Ir Ir Ir Ir Ir Ir Ir Ir Ir Ir Ir Ir Ir Ir Ir Ir Ir Ir Ir Ir Ir Ir Ir Ir Ir Ir Ir Ir Ir Ir Ir Ir Ir Ir Ir Ir Ir Ir Ir Ir Ir Ir Ir Ir Ir Ir Ir Ir Ir Ir Ir Ir Ir Ir Ir Ir Ir Ir Ir Ir Ir Ir Ir Ir Ir Ir Ir Ir Ir Ir Ir Ir Ir Ir Ir Ir Ir Ir Ir Ir Ir Ir Ir Ir Ir Ir Ir Ir Ir Ir Ir Ir Ir Ir Ir Ir Ir Ir Ir Ir Ir Ir Ir Ir Ir Ir Ir Ir Ir Ir Ir Li", "lowest_form_A": [[-0.96, 8.61, 0.59], [-2.88, 6.67, 1.09], [-0.96, 10.94, 1.81], [-0.96, 7.9, 25.75], [-2.88, 9.71, 26.47], [-0.96, 11.64, 26.97], [2.88, 2.53, 0.59], [0.96, 0.59, 1.09], [2.88, 4.87, 1.81], [2.88, 1.83, 25.75], [0.96, 3.63, 26.47], [2.88, 5.57, 26.97], [2.88, 8.61, 0.59], [0.96, 6.67, 1.09], [2.88, 10.94, 1.81], [2.88, 7.9, 25.75], [0.96, 9.71, 26.47], [2.88, 11.64, 26.97], [6.73, 8.61, 0.59], [4.81, 6.67, 1.09], [6.73, 10.94, 1.81], [6.73, 7.9, 25.75], [4.81, 9.71, 26.47], [6.73, 11.64, 26.97], [-2.88, 9.09, 2.31], [-0.96, 7.29, 2.92], [-2.88, 11.52, 3.53], [-0.96, 9.7, 4.18], [-2.89, 7.89, 4.74], [-0.96, 12.14, 5.35], [-2.88, 10.32, 5.96], [-0.96, 8.47, 6.58], [-2.9, 6.68, 7.17], [-0.96, 10.91, 7.79], [-2.88, 9.09, 8.39], [-0.96, 7.26, 8.99], [-2.87, 11.53, 9.59], [-0.96, 9.69, 10.22], [-2.88, 7.83, 10.84], [-0.97, 6.07, 11.41], [-2.89, 10.26, 11.93], [-0.96, 8.48, 12.68], [-2.88, 6.53, 13.19], [-2.89, 9.65, 14.36], [-0.96, 11.52, 14.88], [-2.89, 7.32, 15.6], [-0.96, 9.15, 16.11], [-2.88, 10.96, 16.71], [-0.96, 6.73, 17.37], [-2.88, 8.55, 17.98], [-0.96, 10.36, 18.55], [-2.88, 6.1, 19.17], [-0.96, 7.93, 19.78], [-2.89, 9.76, 20.4], [-0.96, 11.55, 20.96], [-2.89, 7.32, 21.6], [-0.96, 9.13, 22.21], [-2.88, 10.96, 22.81], [-0.96, 6.69, 23.38], [-2.88, 8.5, 24.03], [-0.96, 10.35, 24.65], [-2.88, 12.14, 25.25], [0.96, 3.01, 2.31], [2.88, 1.22, 2.91], [0.96, 5.44, 3.54], [2.88, 3.62, 4.18], [0.96, 1.81, 4.75], [2.89, 6.06, 5.35], [0.96, 4.24, 5.97], [2.87, 2.4, 6.59], [0.96, 0.6, 7.17], [2.89, 4.83, 7.79], [0.95, 3.01, 8.42], [2.87, 1.18, 9.0], [0.95, 5.44, 9.56], [2.91, 3.61, 10.18], [0.94, 1.78, 10.88], [2.89, -0.02, 11.4], [1.1, 4.21, 11.93], [2.88, 2.38, 12.68], [1.08, 0.35, 13.18], [1.04, 3.63, 14.37], [2.89, 5.52, 14.92], [0.96, 1.27, 15.55], [2.9, 3.08, 16.13], [0.96, 4.89, 16.73], [2.88, 0.65, 17.33], [0.96, 2.47, 17.97], [2.88, 4.28, 18.55], [0.95, 0.03, 19.14], [2.88, 1.84, 19.76], [0.96, 3.68, 20.39], [2.88, 5.48, 20.96], [0.96, 1.23, 21.59], [2.88, 3.05, 22.21], [0.96, 4.88, 22.81], [2.88, 0.61, 23.38], [0.96, 2.42, 24.02], [2.88, 4.27, 24.65], [0.96, 6.06, 25.25], [0.96, 9.09, 2.31], [2.89, 7.3, 2.91], [0.96, 11.52, 3.53], [2.88, 9.7, 4.18], [0.96, 7.89, 4.74], [2.88, 12.14, 5.35], [0.96, 10.32, 5.96], [2.89, 8.48, 6.59], [0.98, 6.68, 7.16], [2.88, 10.91, 7.79], [0.95, 9.09, 8.39], [2.89, 7.26, 9.0], [0.94, 11.53, 9.59], [2.85, 9.69, 10.18], [0.95, 7.83, 10.84], [2.87, 6.06, 11.4], [0.96, 10.26, 11.93], [2.87, 8.46, 12.68], [0.95, 6.54, 13.19], [0.96, 9.65, 14.36], [2.87, 11.6, 14.92], [0.96, 7.32, 15.6], [2.86, 9.16, 16.13], [0.95, 10.96, 16.71], [2.89, 6.73, 17.33], [0.96, 8.55, 17.98], [2.88, 10.36, 18.55], [0.95, 6.1, 19.17], [2.89, 7.92, 19.76], [0.96, 9.76, 20.4], [2.88, 11.56, 20.96], [0.96, 7.32, 21.6], [2.88, 9.13, 22.21], [0.96, 10.96, 22.81], [2.88, 6.69, 23.38], [0.96, 8.5, 24.03], [2.88, 10.35, 24.65], [0.96, 12.14, 25.25], [4.81, 9.09, 2.31], [6.73, 7.3, 2.91], [4.8, 11.52, 3.54], [6.73, 9.7, 4.18], [4.81, 7.89, 4.75], [6.73, 12.13, 5.36], [4.8, 10.32, 5.97], [6.73, 8.47, 6.6], [4.81, 6.68, 7.17], [6.73, 10.92, 7.77], [4.81, 9.09, 8.42], [6.72, 7.27, 9.05], [4.81, 11.51, 9.56], [6.73, 9.72, 10.27], [4.81, 7.86, 10.88], [6.72, 6.08, 11.47], [4.66, 10.29, 11.93], [6.72, 7.87, 13.8], [4.68, 6.43, 13.18], [4.72, 9.71, 14.37], [6.72, 11.67, 14.95], [4.8, 7.35, 15.55], [6.72, 9.22, 16.09], [4.8, 10.97, 16.73], [6.72, 6.73, 17.33], [4.81, 8.55, 17.97], [6.73, 10.35, 18.57], [4.81, 6.11, 19.14], [6.73, 7.92, 19.76], [4.8, 9.76, 20.39], [6.73, 11.56, 20.98], [4.8, 7.31, 21.59], [6.73, 9.12, 22.2], [4.81, 10.96, 22.81], [6.73, 6.69, 23.38], [4.81, 8.5, 24.02], [6.73, 10.34, 24.65], [4.81, 12.14, 25.25], [-0.97, 4.14, 13.0]], "top_of_the_easiest_route_A": [[-0.96, 8.61, 0.59], [-2.88, 6.67, 1.09], [-0.96, 10.94, 1.81], [-0.96, 7.9, 25.75], [-2.88, 9.71, 26.47], [-0.96, 11.64, 26.97], [2.88, 2.53, 0.59], [0.96, 0.59, 1.09], [2.88, 4.87, 1.81], [2.88, 1.83, 25.75], [0.96, 3.63, 26.47], [2.88, 5.57, 26.97], [2.88, 8.61, 0.59], [0.96, 6.67, 1.09], [2.88, 10.94, 1.81], [2.88, 7.9, 25.75], [0.96, 9.71, 26.47], [2.88, 11.64, 26.97], [6.73, 8.61, 0.59], [4.81, 6.67, 1.09], [6.73, 10.94, 1.81], [6.73, 7.9, 25.75], [4.81, 9.71, 26.47], [6.73, 11.64, 26.97], [-2.88, 9.1, 2.31], [-0.96, 7.3, 2.91], [-2.88, 11.54, 3.53], [-0.96, 9.72, 4.17], [-2.88, 7.91, 4.75], [-0.95, 12.16, 5.34], [-2.87, 10.35, 5.96], [-0.96, 8.52, 6.58], [-2.89, 6.71, 7.16], [-0.94, 10.96, 7.78], [-2.87, 9.14, 8.39], [-0.96, 7.31, 8.97], [-2.87, 11.57, 9.55], [-0.93, 9.74, 10.18], [-2.9, 7.9, 10.82], [-0.98, 6.21, 11.35], [-2.75, 10.32, 11.9], [-0.97, 8.54, 12.65], [-2.74, 6.49, 13.18], [-2.86, 9.66, 14.36], [-0.96, 11.52, 14.92], [-2.9, 7.27, 15.58], [-0.98, 9.12, 16.12], [-2.9, 10.92, 16.73], [-0.97, 6.67, 17.33], [-2.89, 8.49, 17.99], [-0.97, 10.32, 18.55], [-2.88, 6.06, 19.17], [-0.97, 7.88, 19.78], [-2.9, 9.72, 20.4], [-0.97, 11.52, 20.96], [-2.9, 7.28, 21.6], [-0.97, 9.1, 22.21], [-2.89, 10.93, 22.81], [-0.97, 6.67, 23.38], [-2.89, 8.48, 24.02], [-0.96, 10.34, 24.65], [-2.88, 12.13, 25.25], [0.96, 3.02, 2.31], [2.89, 1.23, 2.91], [0.96, 5.45, 3.54], [2.89, 3.64, 4.18], [0.97, 1.83, 4.75], [2.9, 6.08, 5.35], [0.97, 4.26, 5.98], [2.88, 2.42, 6.6], [0.97, 0.63, 7.18], [2.89, 4.88, 7.77], [0.98, 3.06, 8.44], [2.87, 1.24, 9.06], [0.96, 5.45, 9.6], [2.93, 3.68, 10.16], [1.0, 1.9, 11.02], [2.91, 0.0, 11.47], [2.57, 3.85, 12.7], [2.88, 1.7, 13.89], [0.87, 0.28, 13.29], [0.89, 3.45, 14.59], [2.83, 5.47, 14.84], [6.67, 8.22, 13.15], [2.89, 3.03, 16.17], [0.94, 4.82, 16.76], [2.87, 0.59, 17.34], [0.95, 2.41, 17.98], [2.87, 4.22, 18.58], [0.94, -0.01, 19.12], [2.87, 1.8, 19.76], [0.95, 3.64, 20.4], [2.88, 5.45, 20.98], [0.95, 1.2, 21.59], [2.88, 3.02, 22.21], [0.95, 4.85, 22.8], [2.88, 0.59, 23.38], [0.96, 2.4, 24.02], [2.89, 4.26, 24.66], [0.96, 6.05, 25.25], [0.96, 9.1, 2.31], [2.89, 7.3, 2.91], [0.96, 11.54, 3.53], [2.88, 9.72, 4.17], [0.96, 7.9, 4.75], [2.88, 12.16, 5.35], [0.97, 10.35, 5.96], [2.89, 8.51, 6.56], [0.96, 6.71, 7.18], [2.88, 10.95, 7.79], [0.99, 9.14, 8.38], [2.9, 7.31, 8.99], [0.98, 11.6, 9.62], [2.91, 9.73, 10.22], [0.98, 7.89, 10.8], [2.89, 6.16, 11.38], [0.98, 10.28, 11.93], [2.9, 8.52, 12.66], [0.93, 6.63, 13.15], [0.96, 9.6, 14.37], [2.85, 11.47, 14.91], [0.96, 7.26, 15.6], [2.86, 9.07, 16.15], [0.95, 10.9, 16.72], [2.87, 6.65, 17.35], [0.94, 8.49, 17.98], [2.86, 10.31, 18.55], [0.96, 6.07, 19.17], [2.87, 7.88, 19.8], [0.95, 9.73, 20.39], [2.87, 11.52, 20.97], [0.95, 7.29, 21.61], [2.88, 9.1, 22.22], [0.96, 10.94, 22.81], [2.88, 6.67, 23.39], [0.96, 8.49, 24.03], [2.88, 10.34, 24.65], [0.96, 12.13, 25.25], [4.81, 9.1, 2.31], [6.73, 7.31, 2.91], [4.81, 11.54, 3.53], [6.73, 9.72, 4.18], [4.81, 7.91, 4.74], [6.73, 12.16, 5.36], [4.8, 10.34, 5.96], [6.74, 8.5, 6.59], [4.83, 6.72, 7.16], [6.73, 10.94, 7.77], [4.8, 9.12, 8.38], [6.76, 7.31, 9.04], [4.79, 11.57, 9.57], [6.7, 9.75, 10.13], [4.86, 7.89, 10.89], [6.74, 6.1, 11.45], [4.85, 10.3, 11.97], [0.16, 4.22, 12.32], [4.72, 6.49, 13.2], [4.73, 9.63, 14.4], [6.73, 11.52, 14.85], [4.78, 7.26, 15.6], [6.63, 9.1, 16.14], [4.78, 10.92, 16.73], [6.7, 6.68, 17.32], [4.77, 8.49, 18.0], [6.71, 10.3, 18.56], [4.78, 6.05, 19.17], [6.72, 7.88, 19.76], [4.8, 9.72, 20.4], [6.71, 11.52, 20.97], [4.8, 7.29, 21.6], [6.72, 9.1, 22.21], [4.8, 10.93, 22.81], [6.72, 6.67, 23.38], [4.8, 8.48, 24.03], [6.72, 10.34, 24.65], [4.8, 12.13, 25.25], [0.92, 1.16, 15.66]]}, "run_times": ["search for forms and paths on the learned potential PET-MAD, 26 runs (107 to 177 atoms): 2 to 1,216 s each on 8 vCPUs (AMD EPYC, AMD EPYC 9755, Intel Xeon).", "search for forms and paths on the learned potential PET-MAD, 3 runs (175 to 177 atoms): 68 to 8,121 s each on 16 vCPUs (AMD EPYC, AMD EPYC 9755, Intel Xeon).", "force constants on the learned potential PET-MAD, from which DFT's optimiser starts, 22 runs (175 to 177 atoms): 50 to 328 s each on 8 vCPUs (AMD EPYC, AMD EPYC 9755, Intel Xeon).", "r²SCAN relaxations of forms, paths and saddles in the DFT code, 28 runs (175 to 177 atoms): 14 to 181 s each on one H100.", "r²SCAN single point, with a search for lower electronic states, in the DFT code, 29 runs (107 to 177 atoms): 41 to 91 s each on one H100.", "PBEsol stresses of the perfect crystal, for its lattice, in the DFT code (1 atoms): 5 s on 16 vCPUs (AMD EPYC).", "PBEsol single point, with a search for lower electronic states, in the DFT code, 9 runs (175 to 177 atoms): 27 to 38 s each on one H100.", "RPBE stresses of the perfect crystal, for its lattice, in the DFT code (1 atoms): 5 s on 16 vCPUs (AMD EPYC).", "RPBE single point, with a search for lower electronic states, in the DFT code, 9 runs (175 to 177 atoms): 27 to 39 s each on one H100.", "r²SCAN single point, with a search for lower electronic states, in the DFT code, 2 runs (108 to 176 atoms): 49 to 62 s each on one H200.", "PBEsol single point, with a search for lower electronic states, in the DFT code (176 atoms): 26 s on one H200.", "RPBE single point, with a search for lower electronic states, in the DFT code (176 atoms): 26 s on one H200.", "r²SCAN relaxations of forms, paths and saddles in the DFT code, 6 runs (107 to 108 atoms): 357 to 834 s each on 8 vCPUs (AMD EPYC 9755).", "PBEsol single point, with a search for lower electronic states, in the DFT code, 4 runs (107 to 108 atoms): 200 to 233 s each on 8 vCPUs (AMD EPYC, AMD EPYC 9755).", "RPBE single point, with a search for lower electronic states, in the DFT code, 4 runs (107 to 108 atoms): 258 to 419 s each on 8 vCPUs (AMD EPYC, AMD EPYC 9755)."]}